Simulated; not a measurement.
{"formula": "Nb2AuC", "space_group": "R-3m", "property": "optical response and colour of a metal", "method": {"name": "r²SCAN", "program": "dft", "known_error": "In our tests on 21 metals, its reflectance near 633 nm missed the measured one by 4 percentage points in the median, but by 19 to 28 in copper, TiN and AuAl₂, and in an earlier test by 38 in VN."}, "notes": ["The spectrum is that of independent particles, without local fields or spin–orbit coupling. The free electrons' damping isn't calculated, but taken as 0.1 eV. The transitions between bands are smeared by 0.1 eV, and their lifetimes, which would smooth peaks and dips, are left out.", "A reflectance is a flat surface's at normal incidence, and the colour is that of its mirror reflection in daylight. They and ε are means over polarisations. The film is free-standing and has that mean ε, and the sunlight is AM1.5G. The sphere is far smaller than the wavelength, and a value for a range is a mean over photon energy. The dip is the lowest clear local minimum from 390 to 750 nm, and its place is only rough.", "r²SCAN puts the filled d bands of Au too high, so any transitions from them begin too low, in a true metal by some tenths of an eV.", "The lowest plasmon is taken as the first energy at which ε₁ rises through zero with an ε₂ under 2, or under 5 if that zero is sharp. The strongest peak of energy loss can lie far higher. Over 8 eV ε₁ often grazes zero, so the plasmon can be many eV wide, and another zero could have counted. Its energy hasn't been tested against measurement."], "values": {"unscreened_plasma_energy_of_free_electrons_eV": 4.93, "least_unscreened_plasma_energy_over_polarisations_eV": 4.17, "polarisation_of_plasmon_and_onset": "across c", "lowest_plasmon_eV": 17.42, "interband_onset_eV": null, "reflectance_percent": {"450 nm": 49, "550 nm": 49, "633 nm": 49, "650 nm": 51}, "permittivity_at_633_nm": {"ε1": 0.28, "ε2": 17}, "dip_in_reflectance": {"wavelength_nm": 580, "reflectance_percent": 46}, "interband_ε2": {"0.5 eV": 25, "0.75 eV": 41, "1 eV": 34, "1.25 eV": 33, "1.5 eV": 26, "2 eV": 16, "3 eV": 20, "5 eV": 11}, "colour_CIELAB": {"L*": 75, "a*": -1, "b*": -2, "C*": 2}, "sunlight_absorbed_by_an_opaque_piece_percent": 43, "daylight_through_a_10_nm_film_percent": 25, "width_of_hyperbolic_range_eV": 0.0, "absorption_of_a_small_sphere_in_water_um2_per_um3": {"400 to 700 nm": 13, "700 to 1350 nm": 5.1}, "mean_interband_ε2_from_800_to_2500_nm": 32}, "structure": {"cell": {"a": 3.165, "c": 20.787}, "sites": [["Nb", "6c", 0, 0, 0.2234], ["Au", "3a", 0, 0, 0], ["C", "3b", 0, 0, 0.5]], "relaxed_in": "r²SCAN", "starting_structure": "a calculated one from the Open Quantum Materials Database"}, "ground_state": {"method": "r²SCAN", "program": "dft", "energy_above_hull_meV_per_atom": 0, "magnetic_order": "none"}, "notes_on_the_results": {"notes": ["The free electrons' plasma energy is 4.93 eV (5.3 across c and 4.2 along c). The plasmon is given for light polarised across c, where the crystal conducts best. That polarisation's ε₁ first rises through zero at 0.68 eV, but with an ε₂ of 43 that is too damped to count as a plasmon. The lowest zero that is sharp, or has little loss, is the plasmon at 17.42 eV.", "Up to 8 eV, the mean ε₂ of the transitions between bands has a local peak of 45 at 0.8 eV. For light polarised across c, the ε₂ of the transitions between bands is already over 1 at 0.3 eV, the lowest energy that is looked at, so no onset is given. A clear window, in which it stays under 1 just above the plasmon, is looked for only where the plasmon lies under 5 eV.", "At 633 nm, by axis, ε is −1.4 + 20i across c and 3.7 + 10i along c. Depending on the polarisation, it reflects 55% across c and 37% along c, a contrast of 18 points.", "Between 0.5 and 5 eV, a small sphere of it in water absorbs with its most prominent peak at 3.35 eV, where its cross-section for each volume is 34 μm² per μm³ and ε is −0.55 + 8.8i for the polarisation that absorbs most. The sphere's plasmon needs ε₁ near −3.5 and a small ε₂.", "From 5.42 eV to 6.52 eV, ε₁ is negative for one polarisation and positive for another, and that is the widest of several such stretches. But to count as hyperbolic it has to be larger in size than ε₂ in both, and no such range is 0.05 eV wide. Within that stretch it comes nearest at 6.43 eV, where ε is −1.2 + 9.6i across c and 1.9 + 16i along c."]}, "run_times": {"this_property": ["r²SCAN single point with independent-particle optics (4 atoms, 1,323 k-points, 30 empty bands, k·p interpolation between the k-points): 2.7 min on 4 vCPUs (AMD EPYC)."]}}